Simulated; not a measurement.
{"formula": "Na3Cr3USe8", "space_group": "R-3m", "property": "magnetic ground state among collinear orders", "method": {"name": "r²SCAN", "program": "dft", "known_error": "On compounds of Ce, Yb and the actinides in our tests, it told rightly whether a magnet has a net moment or is an antiferromagnet in 29 of 41, and gave moments to 30 of 43 that have no magnetic order. Its competing phases and elements may have used any of our builds. Put on one zero, their energies agreed within 0.13 meV per atom in nine of ten, but about one magnetic run in fifty ended in another state."}, "notes": ["The moments are spins alone, and a site's is that within a sphere whose radius is about 0.4 of its atom's shortest bond.", "A label such as Se1 counts that element's sites, in the structure's order.", "The values with spin–orbit coupling rest on a further run, with no atom moved and the spins started along c. All the others leave it out. A small change in an actinide's spin doesn't show that the coupling matters little.", "A partly filled 5f shell has several states in r²SCAN, and a calculation can end in one that is up to 0.1 eV per atom above the lowest, with another gap and another ranking of the magnetic orders.", "The moments on uranium are the spins alone, without the orbital moment, which opposes the spin and is usually as large or larger. The real moments on uranium, and their order, may be quite different, or they may vanish.", "r²SCAN puts the filled 5f levels of uranium too high and the empty ones too low, so the real gap may be much wider than r²SCAN's.", "With spin–orbit coupling a gap in r²SCAN is usually too narrow, so it needn't be nearer the real one than the gap without."], "caution": "Some of these results are doubtful; see the notes after them.", "values": {"magnetic_order": "ferromagnetic", "kind_of_order_is_decided_in_this_method": false, "net_moment_μB_per_formula_unit": 11.0, "magnetisation_T": 0.37, "site_moments_μB": {"Cr": 3.03, "U": 1.9, "Se1": -0.11, "Se2": -0.1}, "with_spin_orbit": {"sizes_of_spin_moments_μB": {"Cr": 3.08, "U": 1.67}, "net_spin_moment_μB_per_formula_unit": 10.91}, "without_it_on_the_same_k_points": {"sizes_of_spin_moments_μB": {"Cr": 3.03, "U": 1.9}, "net_spin_moment_μB_per_formula_unit": 11.0}, "list_of_orders": [{"order": "parallel spins", "energy_meV_per_magnetic_atom": 0}, {"order": "spins opposed in none of the Cr–Cr pairs at 3.80 Å and half at 7.21 Å", "energy_meV_per_magnetic_atom": 0.0}, {"order": "spins opposed in none of the Cr–Cr pairs at 3.80 Å and all at 7.21 Å", "energy_meV_per_magnetic_atom": 0.1}, {"order": "parallel spins with another filling of the orbitals", "energy_meV_per_magnetic_atom": 18.4}]}, "structure": {"cell": {"a": 7.607, "c": 20.602}, "sites": [["Na", "9d", 0.5, 0, 0.5], ["Cr", "9e", 0.5, 0, 0], ["U", "3a", 0, 0, 0], ["Se", "6c", 0, 0, 0.267], ["Se", "18h", 0.1539, 0.8461, 0.5941]], "relaxed_in": "r²SCAN", "starting_structure": "a calculated one from the Alexandria database"}, "ground_state": {"method": "r²SCAN", "program": "dft", "energy_above_hull_meV_per_atom": 31}, "notes_on_the_results": {"notes": ["By their coarse meshes of k-points, the list's energies can be several meV off.", "The magnetic order is undecided, since the lowest states are too close to rank with confidence. One of them has opposed spins and no net moment, and the values are for another.", "This is the lowest state found from 11 collinear starts. The list's distances and energies, per Cr or U atom, are from rougher runs with fewer k-points, on the structure relaxed from parallel spins. With the full k-points, and relaxed only where that promised a gain, the best other state (spins opposed in none of the pairs at 3.80 Å and all at 7.21 Å) lies within 0.1 meV per Cr or U atom of it. An order that turns over less often, as with two layers up and two down, or unevenly, as with one spin in four, lies closer to parallel spins, at 0.0 meV per Cr or U atom with the full k-points, but isn't counted as the best other state. The list leaves out further states, from +26 up. In the list, the state at +18.4 is a metal."]}}